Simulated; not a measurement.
{"formula": "CaC2O4·3H2O", "space_group": "P-1", "property": "spin–orbit splittings at the band edges", "method": {"name": "r²SCAN with spin–orbit coupling", "program": "dft", "known_error": "In our tests on 11 semiconductors with no atom heavier than tellurium, r²SCAN's split-off energies were typically 5% under the measured ones (in Carrier and Wei, arXiv:cond-mat/0403409), while its gaps are usually too narrow, and its spin splittings have had only one test against measurement (Sakano et al., arXiv:1205.3005)."}, "notes": ["The bands, and so the gap, were made self-consistent with spin–orbit coupling, with no atom moved.", "The crystal has an inversion, which with time reversal keeps every level twofold, so no band's spins are split.", "Coordinates of k are in the reciprocal axes of the conventional cell.", "The remaining notes are on the crystal's structure and ground state.", "The gap in r²SCAN+rVV10 is typically 20 to 30% too narrow, by our tests."], "structure": {"cell": {"a": 6.073, "b": 6.986, "c": 8.359, "alpha": 76.38, "beta": 69.31, "gamma": 69.67}, "sites": [["Ca", "2i", 0.0933, 0.2697, 0.1911], ["H", "2i", 0.1575, 0.2114, 0.836], ["H", "2i", 0.2139, 0.0013, 0.5769], ["H", "2i", 0.2671, 0.9793, 0.9137], ["H", "2i", 0.2918, 0.8481, 0.3722], ["H", "2i", 0.3766, 0.8107, 0.6694], ["H", "2i", 0.4629, 0.8664, 0.1847], ["C", "2i", 0.062, 0.398, 0.5489], ["C", "2i", 0.4193, 0.5759, 0.9446], ["O", "2i", 0.0721, 0.409, 0.6935], ["O", "2i", 0.1416, 0.2403, 0.475], ["O", "2i", 0.2207, 0.1225, 0.9312], ["O", "2i", 0.2311, 0.537, 0.9496], ["O", "2i", 0.2483, 0.8508, 0.6129], ["O", "2i", 0.2897, 0.8969, 0.2534], ["O", "2i", 0.4925, 0.7278, 0.8575]], "relaxed_in": "r²SCAN+rVV10", "starting_structure": "a measured one from the Crystallography Open Database"}, "values": {"r²SCAN_gap_without_the_coupling_eV": 4.12, "r²SCAN_gap_with_the_coupling_eV": 4.12, "valence_top_at": "near k = (0.29, 0.12, 0)", "conduction_bottom_at": "near k = (0.24, 0.62, 0.42)", "valence_spin_splitting_meV": 0, "valence_spin_splitting_coefficient_α_eV_Å": 0, "conduction_spin_splitting_meV": 0, "conduction_spin_splitting_coefficient_α_eV_Å": 0}, "ground_state": {"method": "r²SCAN+rVV10", "program": "dft", "energy_above_hull_meV_per_atom": 28, "magnetic_order": "none"}, "notes_on_the_results": {"notes": ["Without the coupling, neither edge is a threefold level that lies clear of the other bands, so no split-off energy is given."]}, "run_times": {"this_property": ["r²SCAN single point, 2 runs (32 atoms): 7 s (36 k-points) and 11 s (120 k-points) on 16 vCPUs (AMD EPYC).", "r²SCAN single point with band energies, 2 runs (32 atoms, 36 k-points): 11 s (bands at 61 k-points) and 23 s (bands at 155 k-points) on 16 vCPUs.", "r²SCAN+SOC single point with band energies (32 atoms, 36 k-points, with a search for the band edges over many further k-points): 61 s on 16 vCPUs (AMD EPYC).", "Together these used 30 vCPU-minutes."]}}